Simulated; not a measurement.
{"series": "The V adatom on VSi2 (C40)", "what_changes": "the face", "about": "These values are gathered from the members' own records, and the series may have further members that aren't given here. A pair of members is compared in the methods that have both. The methods disagree on it if two put it in opposite orders, each by more than any stated margin, and it's otherwise too close to tell if one is within that margin. Signs are counted likewise. A percentage is null where the mean size is within the margin. Agreement between methods doesn't show that they're right.", "quantities": [{"quantity": "its migration barrier in the easiest direction, in eV", "methods_and_checks": ["Plane-wave DFT, on the structures of each member's meta-GGA, which began from a learned potential's search. PBEsol and RPBE are single points. A migration barrier is the highest saddle of the lowest route found on which the defect advances without end, over the lowest form that has the same atoms, which needn't lie on that route. The faces are bare and relaxed, and are ideal cuts unless a note says otherwise. A plane's energy here is the mean of an ideal cut's two sides, so a single face of another plane can be lower. This method missed its lab check. The main method differed from 11 measured barriers of a metal's own adatom, on faces of Al, Cu, Ir, Rh and W, by 22% on average (9 too high), and gave no value for 1 more. Our limit for passing is 20%. Vacancies, formation energies and compounds' faces are unchecked."], "members": [{"member": "(0001)"}, {"member": "(10-10)"}, {"member": "(10-11)"}, {"member": "(10-12)"}, {"member": "(11-20)"}]}, {"quantity": "its activation energy in the easiest direction, with its effective formation from the bulk at the exact composition, in eV", "methods_and_checks": ["Plane-wave DFT, on the structures of each member's meta-GGA, which began from a learned potential's search. PBEsol and RPBE are single points. A migration barrier is the highest saddle of the lowest route found on which the defect advances without end, over the lowest form that has the same atoms, which needn't lie on that route. The faces are bare and relaxed, and are ideal cuts unless a note says otherwise. A plane's energy here is the mean of an ideal cut's two sides, so a single face of another plane can be lower. This method missed its lab check. The main method differed from 11 measured barriers of a metal's own adatom, on faces of Al, Cu, Ir, Rh and W, by 22% on average (9 too high), and gave no value for 1 more. Our limit for passing is 20%. Vacancies, formation energies and compounds' faces are unchecked."], "members": [{"member": "(0001)"}, {"member": "(10-10)"}, {"member": "(10-11)"}, {"member": "(10-12)"}, {"member": "(11-20)"}]}]}